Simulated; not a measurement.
{"formula": "MoNiPt2", "space_group": "Pmmn", "property": "optical response and colour of a metal", "method": {"name": "r²SCAN", "program": "dft", "known_error": "In our tests on 21 metals, its reflectance near 633 nm missed the measured one by 4 percentage points in the median, but by 19 to 28 in copper, TiN and AuAl₂, and in an earlier test by 38 in VN."}, "notes": ["The spectrum is that of independent particles, without local fields or spin–orbit coupling. The free electrons' damping isn't calculated, but taken as 0.1 eV. The transitions between bands are smeared by 0.1 eV, and their lifetimes, which would smooth peaks and dips, are left out.", "A reflectance is a flat surface's at normal incidence, and the colour is that of its mirror reflection in daylight. They and ε are means over polarisations. The film is free-standing and has that mean ε, and the sunlight is AM1.5G. The sphere is far smaller than the wavelength, and a value for a range is a mean over photon energy.", "The lowest plasmon is taken as the first energy at which ε₁ rises through zero with an ε₂ under 2, or under 5 if that zero is sharp."], "structure": {"origin_choice": 2, "cell": {"a": 4.433, "b": 5.356, "c": 4.737}, "sites": [["Mo", "2a", 0.25, 0.25, 0.1544], ["Ni", "2b", 0.25, 0.75, 0.1564], ["Pt", "4e", 0.25, 0.501, 0.6744]], "relaxed_in": "r²SCAN", "starting_structure": "a calculated one, made by putting other elements into a structure from the Materials Project or the Crystallography Open Database and relaxing it with the learned potential PET-OMat"}, "values": {"unscreened_plasma_energy_of_free_electrons_eV": 3.75, "least_unscreened_plasma_energy_over_polarisations_eV": 2.36, "polarisation_of_plasmon_and_onset": "along b", "lowest_plasmon_eV": null, "interband_onset_eV": null, "reflectance_percent": {"450 nm": 66, "550 nm": 67, "633 nm": 65, "650 nm": 64}, "permittivity_at_633_nm": {"ε1": 8.8, "ε2": 48}, "interband_ε2": {"0.5 eV": 55, "0.75 eV": 51, "1 eV": 51, "1.25 eV": 47, "1.5 eV": 45, "2 eV": 48, "3 eV": 27, "5 eV": 8.9}, "colour_CIELAB": {"L*": 85, "a*": -2, "b*": 0, "C*": 2}, "sunlight_absorbed_by_an_opaque_piece_percent": 35, "daylight_through_a_10_nm_film_percent": 8, "width_of_hyperbolic_range_eV": 0.0, "absorption_of_a_small_sphere_in_water_um2_per_um3": {"400 to 700 nm": 7.1, "700 to 1350 nm": 2.6}, "mean_interband_ε2_from_800_to_2500_nm": 49}, "ground_state": {"method": "r²SCAN", "program": "dft", "energy_above_hull_meV_per_atom": 10, "magnetic_order": "none", "kind_of_order_is_decided_in_this_method": false}, "notes_on_the_results": {"notes": ["The free electrons' plasma energy is 3.75 eV (3.2 along a, 5.1 along b and 2.4 along c). The plasmon is given for light polarised along b, where the crystal conducts best. That polarisation's ε₁ first rises through zero at 0.92 eV, but with an ε₂ of 44 that is too damped to count as a plasmon. That polarisation has no plasmon up to 24 eV.", "For light polarised along b, the ε₂ of the transitions between bands is already over 1 at 0.3 eV, the lowest energy that is looked at, so no onset is given.", "At 633 nm, depending on the polarisation, it reflects 65% along a, 63% along b and 66% along c, a contrast of 3 points.", "The absorption of a small sphere of it in water has no strong, clear peak between 0.5 and 5 eV, but rises to 57 μm² per μm³ by 5 eV. The sphere's plasmon needs ε₁ near −3.5 and a small ε₂.", "From 0.3 eV, the lowest energy that is looked at, to 0.92 eV, ε₁ is negative for one polarisation and positive for another. But to count as hyperbolic it has to be larger in size than ε₂ in both, and no such range is 0.05 eV wide. Within that stretch it comes nearest at 0.46 eV, where ε is 7.5 + 70i along a, −68 + 89i along b and 38 + 47i along c."]}, "run_times": {"this_property": ["r²SCAN single point with independent-particle optics (8 atoms, 504 k-points, 252-point k-mesh for the optics, 146 bands, k·p interpolation between the k-points): 2.2 min on 4 vCPUs (AMD EPYC)."]}}